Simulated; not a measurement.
{"formula": "MgMnSb", "space_group": "P4/nmm", "property": "relaxed structure and formation energy", "method": {"name": "r²SCAN", "program": "dft", "known_error": "On magnetic metals in our tests, it missed measured formation enthalpies by 0.08 eV per atom and volumes by 2% on average. Its competing phases and elements may have used any of our builds. Put on one zero, their energies agreed within 0.13 meV per atom in nine of ten, but about one magnetic run in fifty ended in another state."}, "notes": ["A learned potential took the relaxation's first steps, and DFT finished it. No distortion of lower symmetry was looked for, except any that an order of spins or orbitals brings, so the crystal may be unstable against one.", "The values with spin–orbit coupling rest on a further run, with no atom moved and the spins started along c. All the others leave it out.", "The hull is built from a list of measured and predicted phases of these elements, in the same method. Most of those were relaxed by a learned potential and then loosely by DFT, which in a few left the potential's cell as it was.", "In our tests the cohesive energies of 22 transition metals missed by 0.4 eV per atom on average, and a compound carries its elements' errors in proportion.", "The states at the Fermi level are averaged over about 0.1 eV.", "Our list of phases has no other structure of this formula, so none was compared.", "r²SCAN can give a metal moments that are too large, or that the real one lacks, and can choose the wrong order.", "r²SCAN's large moments on Mn made several metals' volumes over 5% too large in our tests."], "caution": "Some of these results are doubtful; see the notes after them.", "values": {"formation_energy_eV_per_atom": -0.313, "energy_above_hull_meV_per_atom": 34, "cohesive_energy_eV_per_atom": 2.81, "band_gap_eV": 0.0, "states_at_fermi_level_per_eV_per_atom": 0.34, "unenhanced_sommerfeld_coefficient_mJ_per_K2_per_mol_of_atoms": 0.8, "density_g_per_cm3": 5.34, "volume_Å3_per_atom": 20.85, "magnetic_order": "antiferromagnetic", "kind_of_order_is_decided_in_this_method": true, "net_moment_μB_per_formula_unit": 0.0, "formation_energy_with_spin_orbit_eV_per_atom": -0.311, "band_gap_with_spin_orbit_eV": 0.0, "states_at_fermi_level_with_spin_orbit_per_eV_per_atom": 0.33, "dimensions_of_bonding": 3, "is_polar": false, "nearest_neighbours_Å": {"Mn–Sb": 2.78, "Mg–Sb": 2.89}, "neighbours": {"Mg": "5 Sb (1 at 2.89 and 4 at 3.07 Å) and 4 Mn at 2.99 Å", "Mn": "4 Sb at 2.78 Å, 4 Mg at 2.99 Å and 4 Mn at 3.05 Å", "Sb": "4 Mn at 2.78 Å and 5 Mg (1 at 2.89 and 4 at 3.07 Å)"}, "shortest_distances_of_other_pairs_Å": {"Mg–Mg": 3.99}, "lowest_mixture_of_other_formulas": [{"formula": "Mg3Sb2", "space_group": "Ia-3", "share_of_atoms": 0.556, "formation_energy_eV_per_atom": -0.517, "structure_is_from": "the Materials Project"}, {"formula": "Mn3Sb", "space_group": "Cmcm", "share_of_atoms": 0.444, "formation_energy_eV_per_atom": -0.133, "structure_is_by_analogy": true}], "energy_above_that_mixture_meV_per_atom": 34}, "structure": {"origin_choice": 2, "cell": {"a": 4.315, "c": 6.718}, "sites": [["Mg", "2c", 0.25, 0.25, 0.3085], ["Mn", "2a", 0.75, 0.25, 0], ["Sb", "2c", 0.25, 0.25, 0.7389]], "relaxed_in": "r²SCAN", "before_relaxation": {"source": "a calculated one from the Alexandria database", "space_group": "P4/nmm", "origin_choice": 2, "cell": {"a": 4.277, "c": 6.664}, "sites": [["Mg", "2c", 0.25, 0.25, 0.3013], ["Mn", "2a", 0.75, 0.25, 0], ["Sb", "2c", 0.25, 0.25, 0.7388]]}}, "notes_on_the_results": {"notes": ["The formation energy is relative to hcp Mg, antiferromagnetic δ-Mn (lower in r²SCAN than its usual form) and rhombohedral Sb.", "The Mg₃Sb₂ in the mixture lies 21 meV per atom below its usual form, which is in space group P-3m1 (COD 1539534).", "In its magnetic order, a distortion strains the crystal by up to 2.3% and shifts atoms by up to 0.09 Å, which is averaged out in the structure that is given."]}, "run_times": {"relaxation_and_ground_state": ["The learned potential PET-OMat, first guess at the structure, which DFT may not use (6 atoms): 6 s on 4 vCPUs (AMD EPYC).", "r²SCAN single point, 10 runs (spin-polarised): from 8 s (6 atoms, 400 k-points, light settings) to 43 s (6 atoms, 1,024 k-points) on 4 vCPUs, summing to 2.5 min.", "r²SCAN single point, 10 runs (spin-polarised): from 10 s (12 atoms, 192 k-points, light settings) to 77 s (12 atoms, 512 k-points) on 16 vCPUs (Intel Xeon), summing to 5.2 min.", "r²SCAN relaxation, 4 runs (spin-polarised): from 11 s (6 atoms, 384 k-points, 6 steps) to 45 s (12 atoms, 512 k-points, 5 steps) on 16 vCPUs (Intel Xeon), summing to 1.8 min.", "r²SCAN single point with band energies (12 atoms, 512 k-points, bands at 282 k-points, spin-polarised): 58 s on 16 vCPUs (Intel Xeon).", "r²SCAN single point with density of states (12 atoms, 80 k-points, 640-point k-mesh for the density of states, spin-polarised): 18 s on 16 vCPUs (Intel Xeon).", "r²SCAN+SOC single point with density of states (12 atoms, 80 k-points, 640-point k-mesh for the density of states): 94 s on 16 vCPUs (Intel Xeon).", "Together these used 2.8 vCPU-hours."]}}